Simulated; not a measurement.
{"formula": "Pd4PtCu5", "space_group": "P4/mmm", "property": "optical response and colour of a metal", "method": {"name": "r²SCAN", "program": "dft", "known_error": "In our tests on 21 metals, its reflectance near 633 nm missed the measured one by 4 percentage points in the median, but by 19 to 28 in copper, TiN and AuAl₂, and in an earlier test by 38 in VN."}, "notes": ["The spectrum is that of independent particles, without local fields or spin–orbit coupling. The free electrons' damping isn't calculated, but taken as 0.1 eV. The transitions between bands are smeared by 0.1 eV, and their lifetimes, which would smooth peaks and dips, are left out.", "A reflectance is a flat surface's at normal incidence, and the colour is that of its mirror reflection in daylight. They and ε are means over polarisations. The film is free-standing and has that mean ε, and the sunlight is AM1.5G. The sphere is far smaller than the wavelength, and a value for a range is a mean over photon energy.", "r²SCAN puts the filled d bands of Cu too high, so any transitions from them begin too low, in a true metal by some tenths of an eV.", "The lowest plasmon is taken as the first energy at which ε₁ rises through zero with an ε₂ under 2, or under 5 if that zero is sharp."], "structure": {"cell": {"a": 2.97, "c": 15.031}, "sites": [["Pd", "2g", 0, 0, 0.2013], ["Pd", "2g", 0, 0, 0.4004], ["Pt", "1a", 0, 0, 0], ["Cu", "1d", 0.5, 0.5, 0.5], ["Cu", "2h", 0.5, 0.5, 0.1011], ["Cu", "2h", 0.5, 0.5, 0.3009]], "relaxed_in": "r²SCAN", "starting_structure": "a calculated one from the Alexandria database"}, "values": {"unscreened_plasma_energy_of_free_electrons_eV": 5.78, "least_unscreened_plasma_energy_over_polarisations_eV": 5.46, "polarisation_of_plasmon_and_onset": "none, as they are those of the mean ε", "lowest_plasmon_eV": null, "interband_onset_eV": null, "reflectance_percent": {"450 nm": 57, "550 nm": 61, "633 nm": 63, "650 nm": 63}, "permittivity_at_633_nm": {"ε1": -8.3, "ε2": 21}, "interband_ε2": {"0.5 eV": 31, "0.75 eV": 30, "1 eV": 21, "1.25 eV": 20, "1.5 eV": 24, "2 eV": 20, "3 eV": 9.9, "5 eV": 5.3}, "plasmonic_quality_−ε1/ε2_at_633_nm": 0.4, "colour_CIELAB": {"L*": 82, "a*": 0, "b*": 4, "C*": 4}, "sunlight_absorbed_by_an_opaque_piece_percent": 35, "daylight_through_a_10_nm_film_percent": 25, "width_of_hyperbolic_range_eV": 0.0, "absorption_of_a_small_sphere_in_water_um2_per_um3": {"400 to 700 nm": 19, "700 to 1350 nm": 5.5}, "mean_interband_ε2_from_800_to_2500_nm": 25}, "ground_state": {"method": "r²SCAN", "program": "dft", "energy_above_hull_meV_per_atom": 10, "magnetic_order": "none"}, "notes_on_the_results": {"notes": ["The free electrons' plasma energy is 5.78 eV (5.9 across c and 5.5 along c). The mean ε₁ first rises through zero at 7.21 eV, but with an ε₂ of 2.7 that is too damped to count as a plasmon. With such a loss a zero counts only if its width is under a fifth of its energy, and this one's width is 3.53 eV. The mean ε has no plasmon up to 24 eV.", "Up to 8 eV, the mean ε₂ of the transitions between bands has a local peak of 25 at 1.6 eV. It is already over 1 at 0.3 eV, the lowest energy that is looked at, so no onset is given.", "The absorption of a small sphere of it in water has no strong, clear peak between 0.5 and 5 eV, but rises to 73 μm² per μm³ by 5 eV. The sphere's plasmon needs ε₁ near −3.5 and a small ε₂.", "From 5.02 eV to 5.28 eV, ε₁ is negative for one polarisation and positive for another, and that is the widest of several such stretches. But to count as hyperbolic it has to be larger in size than ε₂ in both, and no such range is 0.05 eV wide. Within that stretch it comes nearest at 5.20 eV, where ε is −0.44 + 5.3i across c and 0.06 + 5.6i along c."]}, "run_times": {"this_property": ["r²SCAN single point with independent-particle optics (10 atoms, 484 k-points, 242-point k-mesh for the optics, 162 bands, k·p interpolation between the k-points): 3.9 min on 4 vCPUs (AMD EPYC)."]}}